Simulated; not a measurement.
{"step": "CH3C* → CH3* + C*", "face": "hexagonal MoSi₂(10-11)", "about": "Part of a network of reactions for the thermal atomic layer deposition of MoSi2 on itself. The slab was cut from the crystal at rev-vdW-DF2's lattice (a = 4.612, c = 6.600 Å), and is 6.8 Å thick, with its lowest 45% of atoms held and Si outermost. In rev-vdW-DF2 it had the lowest surface energy, by only 0.7%, of 24 endings of 6 low-index faces that aren't polar, each in its smallest cell, at chemical potentials midway between those of the film's equilibria with its two neighbouring solids. In rev-vdW-DF2's tests of this slab with Cl, CO and an adatom, a finer k-mesh than the energies' moved an energy of adsorption by up to 0.02 eV (1.5%), a wider cell (where the site was the same) by 0.02 eV (1.3%), and more held layers by 0.03 eV (2.0%), where the percentages are of those energies' mean size. The solid MoSi2 of a cycle's reactions is the usual form, against which this one's static energy is +0.028 eV an atom in rev-vdW-DF2. The film is taken to be this form of the crystal, though it may grow in another, or be amorphous.", "method": "Plane-wave PAW DFT in our DFT code. rev-vdW-DF2 made the structures and vibrations, from starts that learned potentials proposed, and r²SCAN+rVV10, optB88-vdW and RPBE are single points on those structures. optB88-vdW is close kin to rev-vdW-DF2, so their agreement shows little, and RPBE has no dispersion, so it binds large fragments too weakly. A star marks what is adsorbed. Each fragment is alone in its cell on a clean face, where a film that grows is crowded and rough. Energies are electronic, with no zero-point energy unless they say so. The slab is Mo18Si42, with its lowest 27 atoms held, in a cell of 1.07 nm² by 22.5 Å, with a dipole correction. Its k-mesh is 2×2 shifted for structures and 3×3 for energies, which are extrapolated from a Gaussian smearing of 0.2 eV. Each energy had a search for lower electronic states. rev-vdW-DF2's also tested for a magnet, and the other methods have spin only where it found one. Wavenumbers are with the slab held still, so by the reduced mass the stretch of a bond to one of its atoms is too low, by up to about half where that atom is much the lighter. Reactants and products are each at their lowest found, and apart, from runs that aren't among those timed here. Atoms count as bonded within 1.22 times the sum of their covalent radii plus 0.1 Å, and hollows of different stacking aren't told apart.", "search": "The learned potential PET-MAD began 18 scans and 40 guesses with the bonds half made, and refined the lowest, which it also tried at 24 other places. Another learned potential climbed from 32 copies of the lowest tops. DFT tried 4 of the lowest paths, and a lower one may exist. Moves between sites and conformers are taken to be faster than the step. One calculator jumped between all these structures, which is the likely cause of any warning on its trajectory's energy.", "known_errors": ["Against 15 barriers of small molecules on Ru, Rh, Ir and NiAl, derived from measurements (three are those of functionals that match molecular beams, one of them RPBE), the mean absolute error was 0.41 eV (46% of the mean size) in rev-vdW-DF2, 0.50 (55%) in r²SCAN+rVV10, 0.35 (39%) in optB88-vdW and 0.16 (18%) in RPBE. On average rev-vdW-DF2 put the 7 from the gas 0.56 eV (77%) too low, the 5 splittings on the surface 0.29 eV (31%) too low and the 3 recombinations 0.28 eV (22%) too high. In rev-vdW-DF2, 29 differences between them of over 0.2 eV (0.87 on average) were 58% off, and 86% had the right sign. So rev-vdW-DF2 missed our pass mark (0.2 eV and 25%, with differences under 50% off and 85% right in sign). RPBE met it. Trends between faces are barely tested. No measured case had a halogen, a precursor or a large ligand, or was on Mo or a silicide.", "A random 162 steps were searched again on PET-MAD alone, about three times as hard and from another seed. In rev-vdW-DF2 its top was over 0.1 eV lower (about 14% of a typical barrier) in 24, and that much higher in 11. Only 10 of the lower ones were converged saddles that lead to the products, and those were at most 0.5 eV lower.", "As a test of the program alone, VASP made r²SCAN+rVV10 single points on the same structures for 1099 steps of smaller fragments without spin. Its barriers differed from our DFT code's by a mean 0.004 eV (0.6% of their mean size), and by at most 0.03."], "outcome": "The top is a saddle that was converged on DFT's forces, with a negative curvature along its mode. DFT relaxations from its two sides gave the structures before and after it. Those could stop at 0.05 eV/Å, so either may be a shelf and no true minimum.", "top_above_the_reactants_eV": {"rev-vdW-DF2": 1.96, "r²SCAN+rVV10": 2.0, "optB88-vdW": 2.02, "RPBE": 1.99, "range": "0.06 eV, 3% of their mean size (0.06 eV without RPBE)"}, "reaction_energy_eV": {"rev-vdW-DF2": -0.08, "r²SCAN+rVV10": -0.19, "optB88-vdW": -0.08, "RPBE": -0.09, "range": "0.11 eV, 100% of their mean size (0.11 eV without RPBE)", "signs": "agree"}, "rates": {"about": "By transition-state theory, at kT/h over the highest in free energy of the top and the two sides, with no tunnelling, diffusion or count of equivalent paths. Where two fragments meet, a constant is per site, and is to be multiplied by both coverages. The adsorbate's atoms vibrate harmonically on a rigid slab, with imaginary modes and those under 50 cm⁻¹ raised to that, which understates the entropy of what is loosely bound.", "°C": [200, 300, 400], "forward": {"rev-vdW-DF2_zero_point_change_to_the_top_eV": -0.08, "rev-vdW-DF2_prefactor_over_the_top_at_300_°C_per_s": "5.7e+12", "log10_rate_constant_per_s": {"rev-vdW-DF2": [-7.3, -3.7, -1.2], "r²SCAN+rVV10": [-7.8, -4.1, -1.6], "optB88-vdW": [-7.9, -4.3, -1.7], "RPBE": [-7.6, -4.0, -1.5], "range": [0.6, 0.6, 0.5], "range_without_RPBE": [0.6, 0.6, 0.5]}}, "backward": {"rev-vdW-DF2_zero_point_change_to_the_top_eV": -0.03, "rev-vdW-DF2_prefactor_over_the_top_at_300_°C_per_s": "3.1e+12", "log10_rate_constant_per_s": {"rev-vdW-DF2": [-8.9, -5.1, -2.5], "r²SCAN+rVV10": [-10.5, -6.5, -3.6], "optB88-vdW": [-9.5, -5.7, -2.9], "RPBE": [-9.4, -5.6, -2.9], "range": [1.6, 1.4, 1.1], "range_without_RPBE": [1.6, 1.4, 1.1]}}}, "in_rev-vdW-DF2": {"apart": {"CH3C*": "C to 1 Mo and 3 Si", "CH3*": "C to 1 Si", "C*": "C to 2 Mo and 3 Si"}, "along_the_path": {"before": {"eV_against_the_top_on_the_structures_mesh": -1.66, "parting_C1–C2_Å": 1.52, "bonded": "C to 1 Mo and 3 Si"}, "top": {"eV_against_the_top_on_the_structures_mesh": 0.0, "parting_C1–C2_Å": 2.0, "bonded": "C to 2 Mo and 3 Si; C to 1 Si"}, "after": {"eV_against_the_top_on_the_structures_mesh": -1.99, "parting_C1–C2_Å": 3.04, "bonded": "C to 2 Mo and 3 Si; C to 1 Si"}}, "at_the_top": {"bonds_to_the_slab_Å": {"C1–Si(s)": [1.89, 1.94, 2.01], "C1–Mo(s)": [2.3, 2.35], "C2–Si(s)": [2.18]}, "own_bonds_Å": {"C2–H3": 1.1, "C2–H4": 1.1, "C2–H5": 1.1}, "bader_charge_e": -2.04, "bader_charges_e": {"C1": -1.94, "C2": -0.3, "H3": 0.06, "H4": 0.06, "H5": 0.08}, "work_function_eV": {"clean": 5.07, "with_it": 4.41}, "d_band_centre_of_the_bonded_atoms_when_clean_eV": -0.2, "largest_move_of_a_slab_atom_Å": 0.64, "wavenumbers_cm-1": "496i 146 250 283 310 514 613 747 781 1171 1352 1404 2916 3008 3051", "structure_Å": "C1 0.00 0.00 -0.14; C2 -0.46 0.73 1.67; H3 -1.47 1.12 1.90; H4 0.34 1.26 2.19; H5 -0.45 -0.33 1.94; Mo(s) 0.48 0.89 -2.25; Mo(s) 0.37 -2.01 -1.19; Si(s) -1.69 -0.27 -1.04; Si(s) -0.51 1.95 -0.14; Si(s) 1.87 -0.23 -0.02"}}, "run_times": ["a search for a fragment's poses with the learned potential PET-MAD (65 atoms): 197 s on 16 vCPUs (Intel Xeon).", "a search for a step's saddles with the learned potential PET-MAD (65 atoms): 860 s on 16 vCPUs (AMD EPYC).", "rev-vdW-DF2 search for a saddle and its ends in our DFT code, with the learned potential PET-MAD choosing the steps, 2 runs (65 atoms): 276 to 575 s each on 16 vCPUs (AMD EPYC).", "rev-vdW-DF2 relaxation of a slab in our DFT code (60 atoms): 35 s on 16 vCPUs (Intel Xeon).", "rev-vdW-DF2 single point on a slab in our DFT code, with a search for lower electronic states, 3 runs (60 to 65 atoms): 17 to 202 s each on 16 vCPUs (AMD EPYC, Intel Xeon).", "r²SCAN+rVV10 single point on a slab in our DFT code, with a search for lower electronic states, 2 runs (60 to 65 atoms): 61 to 190 s each on 16 vCPUs (AMD EPYC, Intel Xeon).", "optB88-vdW single point on a slab in our DFT code, with a search for lower electronic states, 2 runs (60 to 65 atoms): 82 to 101 s each on 16 vCPUs (Intel Xeon).", "RPBE single point on a slab in our DFT code, with a search for lower electronic states, 2 runs (60 to 65 atoms): 34 to 55 s each on 16 vCPUs (Intel Xeon).", "searches for saddles and their ends with a learned potential, and not DFT (65 atoms): 39 s on one shared H100.", "rev-vdW-DF2 force constants of an adsorbate by finite differences in our DFT code (65 atoms): 263 s on 16 vCPUs (AMD EPYC)."]}